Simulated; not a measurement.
{"formula": "SrC2", "space_group": "I4/mmm", "property": "relaxed structure and ground state", "method": {"name": "PBEsol", "program": "dft", "in_general": "The crystal is relaxed with density functional theory in a plane-wave PAW code, using PBEsol, a GGA functional, with spin. DFT starts from a learned potential's guess (PET-MAD or PET-OMat) where that lies near the starting structure, and from the starting structure too where the guess goes far. A few collinear magnetic orders are tried wherever a moment survives, and the relaxation keeps the starting symmetry unless such an order lowers it. All this is at 0 K, for perfectly ordered crystals, without zero-point energy, spin–orbit coupling, a Hubbard U or long-range dispersion forces."}, "values": {"volume_Å3_per_atom": 18.44, "density_g_per_cm3": 3.35, "formation_energy_eV_per_atom": 0.095, "band_gap_eV": 1.42, "least_direct_gap_eV": 2.27, "magnetic_order": "none"}, "structure": {"cell": {"a": 4.05, "c": 6.744}, "sites": [["Sr", "2a", 0, 0, 0], ["C", "4e", 0, 0, 0.4066]], "relaxed_in": "PBEsol", "starting_structure": "a calculated one from the Materials Project", "before_relaxation": {"space_group": "I4/mmm", "cell": {"a": 4.098, "c": 6.813}, "sites": [["Sr", "2a", 0, 0, 0], ["C", "4e", 0, 0, 0.4079]]}}, "notes_on_the_results": {"notes": ["Relaxed SrC₂: space group I4/mmm, 3 atoms in the primitive cell, 18.44 Å³ per atom, 3.35 g/cm³", "Neighbours: Sr has 10 C (2 at 2.74 and 8 at 2.93 Å). C has 1 C at 1.26 Å and 5 Sr (1 at 2.74 and 4 at 2.93 Å).", "Formation energy: 0.095 eV per atom, from fcc Sr (space group Fm-3m) and graphite (space group P6_3/mmc).", "Magnetism: no moments survive from a start with parallel spins.", "Band gap (PBEsol): 1.42 eV, indirect, from a point near k = (0, 0, 0.8) to the zone-boundary point k = (0.5, 0.5, 0). The least direct gap is 2.27 eV, at the zone-boundary point k = (0.5, 0.5, 0). Here k is in the reciprocal axes of the conventional cell."]}, "run_times": {"this_calculation": ["PBEsol single point, 2 runs (3 atoms): 2 s (144 k-points, spin-polarised) and 2 s (9×9×9 k-mesh) on 4 vCPUs (Intel Xeon).", "PBEsol relaxation (3 atoms, 144 k-points, 6 steps): 3 s on 4 vCPUs (Intel Xeon).", "PBEsol single point with band energies, 2 runs (3 atoms, 200 k-points): 1 s (bands at 10 k-points) and 2 s (bands at 108 k-points) on 4 vCPUs (Intel Xeon).", "Together these used 40 vCPU-seconds."]}}